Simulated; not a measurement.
{"formula": "Sr2Fe3O3Se2", "space_group": "Pbam", "property": "Bader charges", "method": {"name": "r²SCAN, with Bader's analysis of the density", "program": "our DFT code", "known_error": "In our tests on over 100 crystals, our DFT code's and VASP's mean charges of an element differed by 0.01 e in the median, and by about 0.3 e at most, in perchlorates, where our DFT code's match a calculation with all the electrons."}, "notes": ["Sites are numbered by element in the order of the structure's list, and are given only where an element's atoms differ by 0.05 e or more.", "A Bader charge is not an oxidation state: in a salt it's usually smaller, and in an alloy it also counts how the atoms share the space.", "Our own script averages the atoms' charges, and gives any maximum of the density on a bond between two like atoms of a non-metal or metalloid to those atoms.", "The remaining notes are on the crystal's structure and ground state.", "r²SCAN can choose the wrong magnetic order, or give one to a crystal that really has none.", "r²SCAN puts the magnetic metals Cr, Fe and Co too low in energy beside many of their compounds, so this crystal's energy above the hull may be too high."], "caution": "The crystal's structure or ground state is in some doubt; see the notes after the results.", "structure": {"cell": {"a": 7.81, "b": 10.266, "c": 3.947}, "sites": [["Sr", "4g", 0.0914, 0.3493, 0], ["Fe", "2a", 0, 0, 0], ["Fe", "4h", 0.2435, 0.5868, 0.5], ["O", "2d", 0, 0.5, 0.5], ["O", "4g", 0.2329, 0.0824, 0], ["Se", "4h", 0.0988, 0.8348, 0.5]], "relaxed_in": "r²SCAN", "starting_structure": "a calculated one from the Open Quantum Materials Database"}, "values": {"mean_charges_e": {"Sr": 1.54, "Fe": 1.19, "O": -1.39, "Se": -1.24}, "charges_of_unlike_sites_e": {"Fe1": 1.14, "Fe2": 1.22, "O1": -1.42, "O2": -1.37}, "mean_basin_volumes_Å3": {"Sr": 16.4, "Fe": 10.7, "O": 13.0, "Se": 27.1}}, "ground_state": {"method": "r²SCAN", "program": "our DFT code", "energy_above_hull_meV_per_atom": 101, "magnetic_order": "antiferromagnetic"}, "notes_on_the_results": {"notes": ["The remaining notes are on the crystal's structure and ground state.", "In its magnetic order, a distortion shifts atoms by up to 0.04 Å, which is averaged out in the structure that is given.", "Without a U, the gap in r²SCAN of a compound with moments on an open d shell can be several times too narrow."]}, "run_times": {"this_property": ["Our DFT code, r²SCAN single point with Bader charges (40 atoms, 60 k-points, spin-polarised): 2.6 min on 16 vCPUs (AMD EPYC)."]}}